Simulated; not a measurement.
{"formula": "InSe", "space_group": "P-6m2", "property": "shifts of the vibrations at Γ with pressure", "method": {"name": "harmonic modes at Γ, from force constants by displacements in r²SCAN+rVV10, in cells with 2% less and more volume, with the shape and atoms relaxed", "program": "The DFT code, with our own scripts for the modes and their slopes", "known_error": "In our tests on 14 insulators without moments, half of 62 measured slopes, all under 10 cm⁻¹ per GPa, were met within 0.4, and nine in ten within 1.1."}, "notes": ["A Grüneisen parameter is −d ln ν/d ln V, and a slope is that times the frequency over the bulk modulus, both at zero pressure and 0 K.", "Under 50 cm⁻¹ neither a Grüneisen parameter nor a slope counts as a value, since a small error in the forces can change them much.", "In our tests, two codes' Grüneisen parameters differed by up to 0.15 for lines above 170 cm⁻¹, and mostly by up to 0.4 for those from 90 to 150, and none under 90 was compared. For a line near 90 cm⁻¹ that pressure softens fast, they were −5.9 and −4.4.", "Polar modes are taken at their transverse frequencies."], "caution": "Some of these results are doubtful; see the notes after them.", "structure": {"cell": {"a": 4.019, "c": 16.836}, "sites": [["In", "2g", 0, 0, 0.0827], ["In", "2h", "1/3", "2/3", 0.4173], ["Se", "2g", 0, 0, 0.342], ["Se", "2i", "2/3", "1/3", 0.158]], "relaxed_in": "r²SCAN+rVV10", "starting_structure": "a calculated one from the Materials Project"}, "values": {"highest_mode_slope_cm-1_per_GPa": 4.8, "highest_mode_gruneisen_parameter": 0.53, "least_gruneisen_parameter_of_modes_from_50_cm-1": 0.32, "modes": [{"frequency_cm-1": 18, "symmetry": "E′", "allowed_in": "Raman and infrared", "gruneisen_parameter": null, "slope_cm-1_per_GPa": null, "kinetic_energy_and_motion": "In 61%, Se 39%"}, {"frequency_cm-1": 32, "symmetry": "A2″", "allowed_in": "infrared", "gruneisen_parameter": null, "slope_cm-1_per_GPa": null, "kinetic_energy_and_motion": "In 61%, Se 39%"}, {"frequency_cm-1": 37, "symmetry": "E″", "allowed_in": "Raman", "gruneisen_parameter": null, "slope_cm-1_per_GPa": null, "kinetic_energy_and_motion": "In 62%, Se 38%"}, {"frequency_cm-1": 41, "symmetry": "E″", "allowed_in": "Raman", "gruneisen_parameter": null, "slope_cm-1_per_GPa": null, "kinetic_energy_and_motion": "In 63%, Se 37%"}, {"frequency_cm-1": 107, "symmetry": "A1′", "allowed_in": "Raman", "gruneisen_parameter": 0.7, "slope_cm-1_per_GPa": 2.8, "kinetic_energy_and_motion": "Se 70%, In 30%"}, {"frequency_cm-1": 114, "symmetry": "A1′", "allowed_in": "Raman", "gruneisen_parameter": 1.5, "slope_cm-1_per_GPa": 6.6, "kinetic_energy_and_motion": "Se 68%, In 32%"}, {"frequency_cm-1": 172, "symmetry": "E″", "allowed_in": "Raman", "gruneisen_parameter": 0.53, "slope_cm-1_per_GPa": 3.6, "kinetic_energy_and_motion": "Se 62%, In 38%; stretches In–Se"}, {"frequency_cm-1": 174, "symmetry": "E″", "allowed_in": "Raman", "gruneisen_parameter": 0.68, "slope_cm-1_per_GPa": 4.6, "kinetic_energy_and_motion": "Se 63%, In 37%; stretches In–Se"}, {"frequency_cm-1": 176, "symmetry": "E′", "allowed_in": "Raman and infrared", "gruneisen_parameter": 0.53, "slope_cm-1_per_GPa": 3.7, "kinetic_energy_and_motion": "Se 59%, In 41%; stretches In–Se"}, {"frequency_cm-1": 178, "symmetry": "E′", "allowed_in": "Raman and infrared", "gruneisen_parameter": 0.66, "slope_cm-1_per_GPa": 4.6, "kinetic_energy_and_motion": "Se 61%, In 39%; stretches In–Se"}, {"frequency_cm-1": 191, "symmetry": "A2″", "allowed_in": "infrared", "gruneisen_parameter": 0.32, "slope_cm-1_per_GPa": 2.4, "kinetic_energy_and_motion": "Se 59%, In 41%; stretches In–Se"}, {"frequency_cm-1": 201, "symmetry": "A2″", "allowed_in": "infrared", "gruneisen_parameter": 0.53, "slope_cm-1_per_GPa": 4.2, "kinetic_energy_and_motion": "Se 61%, In 39%; stretches In–Se"}, {"frequency_cm-1": 228, "symmetry": "A1′", "allowed_in": "Raman", "gruneisen_parameter": 0.51, "slope_cm-1_per_GPa": 4.5, "kinetic_energy_and_motion": "In 70%, Se 30%"}, {"frequency_cm-1": 228, "symmetry": "A1′", "allowed_in": "Raman", "gruneisen_parameter": 0.53, "slope_cm-1_per_GPa": 4.8, "kinetic_energy_and_motion": "In 69%, Se 31%"}], "bulk_modulus_GPa": 25, "percent_change_of_axes_for_1_percent_of_volume": {"a": 0.18, "c": 0.63}}, "measured": ["Measured on InSe (γ, R3m): bulk modulus 24 GPa (single crystal, single-crystal XRD).", "Measured on InSe (phase not stated): bulk modulus 24 GPa.", "Measured on InSe (3-layer polytype, R3m): bulk modulus 35 GPa (ultrasonic measurement)."], "ground_state": {"method": "r²SCAN+rVV10", "program": "dft", "energy_above_hull_meV_per_atom": 0, "magnetic_order": "none"}, "notes_on_the_results": {"notes": ["The lowest frequency is too near zero to tell whether the crystal would distort, since for such a vibration a real one under 20 cm⁻¹ can't be told from an imaginary one.", "A separate calculation of its harmonic spectrum, by frozen waves, found no imaginary mode at its own wavevectors.", "The remaining notes are on the crystal's structure and ground state.", "At its size, the gap in r²SCAN+rVV10 is typically 20 to 40% too narrow, by our tests, and can be under half the real one."]}, "run_times": {"this_property": ["r²SCAN+rVV10 relaxation in a fixed cell, 7 runs (8 atoms, 243 k-points): from 7 s (1 step) to 15 s (4 steps) on 16 vCPUs (AMD EPYC), summing to 74 s.", "r²SCAN+rVV10 finite-difference Γ-point phonons with their ground state, 4 runs (8 atoms): from 39 s (128 k-points) to 96 s (432 k-points) on 16 vCPUs (AMD EPYC), summing to 5.0 min.", "Together these used 1.7 vCPU-hours."]}}